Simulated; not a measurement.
{"defect": "a vacancy of As", "place": "5.0 Å into the Al₀.₂₅Ga₀.₇₅As from interface 1, the (001) interface of GaAs under Al₀.₂₅Ga₀.₇₅As", "stack": "Al₀.₂₅Ga₀.₇₅As on GaAs(001)", "series": ["the As vacancy in a stack of Al₀.₂₅Ga₀.₇₅As on GaAs(001), by its depth at interface 1, the (001) interface of GaAs under Al₀.₂₅Ga₀.₇₅As"], "model": "The clean cell has 192 atoms and is 11.3 × 11.3 Å in the plane. It repeats 18 Å of GaAs and 16 Å of Al₀.₂₅Ga₀.₇₅As, with no vacuum. The cell is a coherent (001) superlattice of 18 Å of GaAs and 16 Å of Al₀.₂₅Ga₀.₇₅As, with GaAs's r²SCAN lattice constant in the plane (a = 5.668 Å). An alloy is ordered, so that each site's four neighbours have their sublattice's mean composition, and its band edges differ somewhat from a random one's. The alloy's cation planes are in turn pure Ga and half Al, so its nearest Al lies 3.5 Å from interface 1 and 0.7 Å from interface 2. It was built from the ideal lattices, and r²SCAN relaxed its atoms and its period.", "method": "Plane-wave PAW DFT in our DFT code, with waves that fade out about a cutoff of 510 eV and end at 561, the one k-point (¼, ¼, ¼) and 0.01 eV of Gaussian smearing. The meta-GGA r²SCAN and the screened hybrid HSE06 each relaxed all the atoms, at a fixed lattice. The learned potential PET-MAD, which knows no charge, relaxed 70 starts near this site and proposed 32 forms. Rough neutral single points, and then the relaxed states' orbitals, suggested which charges could be stable with the Fermi level between about -0.2 and 1.5 eV on HSE06's scale below. No charge past ±4 was tried, nor past ±2 in a cell that differs from the clean one only by an O atom or an added H. r²SCAN relaxed the likeliest forms, and some that were built by rule, with the charge +3, +2, +1, 0, −1, −2, −3 or −4. In each charge that it held, it also relaxed any new form among the lowest two that another learned potential found from those forms and 32 or more distortions. That search had two rounds, whose starts and forms are counted together, repeats included. The second had more and other distortions, and handed up to twice as many forms to r²SCAN. Forms in which two of the alloy's own unlike atoms had changed places were dropped, and the lowest were relaxed again with those changed back. HSE06 relaxed the lowest of them and further starts, with the charge +3, +2, +1, 0, −1, −2 or −3. Each charge's lowest state was then solved again, in every functional, with a free spin and a search for lower electronic states. A charge counts only if it stays at the defect. Its periodic images are removed by this study's own solution of Komsa and Pasquarello's model, with a Gaussian charge and a fitted dipole between layers of calculated permittivity, lined up at the far atoms. As a check, HSE06 relaxed each state again in a cell of twice the area, without that search. A layer's band edges are calculated apart, in the same functional on a k-mesh, and lined up by the potential at its inner atoms. They are the bulk material's, and lack a thin layer's confinement, though a monolayer's are those of the lone sheet. A crystal's have r²SCAN's shift from spin–orbit coupling, which nothing else has, and a glass's lie in the tails of its bands. No energy has vibrations or temperature.", "known_errors": "Against 10 measured levels of dangling bonds at Si and SiC under SiO₂, HSE06 was 0.58 eV off on average (28% of the gap). That failed our check, as it did no better between like cases than predicting no change. On Si its +1/0 levels were on average 0.31 eV too low (28%), and its 0/−1 levels 0.13 eV too high (12%). On SiC those of a C adatom over a second-layer C, which may not be the measured centre, were 2.01 eV too high (62%). Against 46 measured levels of main-group defects in bulk crystals, placed in the middle of such stacks' channels, HSE06 gave a value for 43, and was 0.13 eV off on average (7% of the gap). That missed our marks, but beat predicting no change between like cases. Against 24 measured levels of transition metals placed likewise, HSE06 was 0.18 eV off on average (13% of the gap). That passed our check. Against 7 measured valence offsets of heterojunctions, HSE06 was 0.12 eV off on average (23% of their size). That missed our marks, but beat predicting no change between like cases. HSE06's isotropic hyperfine couplings were a median of 22% from 9 measured ones. That missed our marks, but beat predicting no change between like cases. A 4×4 k-mesh moved r²SCAN's formation energies of seven defects by up to 0.03 eV (about 1%) in a stack on Si that is 12 Å wide, and a Si vacancy's by 0.18 eV (about 5%) in one of 11 Å. The search for forms had one round unless the method says two, and it can miss a lower one, above all in a glass. After one round, a harder search put some charge over 0.1 eV lower in r²SCAN in 18 of 70 random defects, by 0.55 eV on average (19% of those formation energies) and up to 1.3. After two, a third round did so in 8 of 50 others, by 0.47 eV on average (23% of those formation energies) and up to 1.0. A state with fewer than two unpaired electrons had our DFT code's light search for lower electronic states, and its standard one lowered none of 180 such states. In 139 defects, VASP's r²SCAN levels on the same structures differed by 0.02 eV on average (0.8% of the first layer's HSE06 gap).", "notes": ["In HSE06's charge −3 a neighbouring Ga has moved into the vacant site and left its own, which makes another defect. So a level between such a charge and another joins two different defects.", "In charge −2 the atoms ended in different forms in HSE06 and r²SCAN, so part of their difference is one of structure.", "A cell of twice the area moves HSE06's energy of charge −3 by +0.20 eV, so the values aren't converged to better than that.", "At a level outside the gap of GaAs, one of the two charges would in time give its carrier to those bands. It stays at the defect here, since this thin cell's gap is wider or its own atoms hold it."], "conventions": "Edges, levels and orbitals count from each functional's own valence edge of GaAs, where that layer comes nearest to the defect. A formation energy has the Fermi level there, and exchanges atoms with grey As. A solid element has its r²SCAN structure, with rVV10 for As, a dense k-mesh, and no spin unless it's Cr, Mn, Fe, Co or Ni. Atoms keep their numbers in the clean stack. The near atoms' places count from the defect's centre, with z across the layers. Each is at its periodic image nearest that, so a bond may cross the cell's edge. An IAO charge is an atom's charge in our DFT code's intrinsic atomic orbitals. A distortion includes any shift of whole layers against each other, which so small a cell can exaggerate.", "the_site_in_the_clean_stack_in_HSE06": {"atoms": [{"atom": "As129", "bonds_angstrom": ["Al 2.451", "Ga 2.456", "Ga 2.456", "Ga 2.456"], "bond_angles_degrees": [109.3, 109.3, 109.4, 109.5, 109.7, 109.7], "iao_charge": -0.14}], "distances_between_its_neighbours_angstrom": [4.0, 4.01, 4.01, 4.01, 4.01, 4.01]}, "band_edges_eV": {"HSE06": {"GaAs": {"valence": 0.0, "conduction": 1.25}, "Al₀.₂₅Ga₀.₇₅As": {"valence": -0.14, "conduction": 1.44}}, "HISS": {"GaAs": {"valence": 0.0, "conduction": 1.62}, "Al₀.₂₅Ga₀.₇₅As": {"valence": -0.15, "conduction": 1.8}}, "TASK": {"GaAs": {"valence": 0.0, "conduction": 1.56}, "Al₀.₂₅Ga₀.₇₅As": {"valence": -0.16, "conduction": 1.76}}, "r²SCAN": {"GaAs": {"valence": 0.0, "conduction": 0.85}, "Al₀.₂₅Ga₀.₇₅As": {"valence": -0.14, "conduction": 1.06}}, "G₀W₀ from HSE06, in the bulk crystal, on HSE06's scale, with no like correction to the defect's levels": {"known_error": "G₀W₀'s edges aren't shown to be better than the hybrids'. It has no vertex terms or vibrations, its gap of Si is 1.41 eV, or 26% over the 1.12 measured at room temperature, and a start from r²SCAN made seven crystals' gaps 6 to 15% narrower.", "GaAs": {"valence": -0.58, "conduction": 0.91}, "Al₀.₂₅Ga₀.₇₅As": {"valence": -0.73, "conduction": 1.12}}}, "lowest held charges as the Fermi level rises through the gap of GaAs": {"HSE06": ["+1", "−1", "−3"], "HISS": ["+3", "+1", "−1", "−3"], "TASK": ["+1", "0", "−1", "−3"], "r²SCAN": ["+1", "−1", "−3"]}, "charge_transition_levels": [{"charges": "+3/+2", "eV": {"HSE06": 0.03, "HISS": 0.21, "TASK": -0.1, "r²SCAN": -0.22}, "against GaAs": {"in the gap": ["HSE06", "HISS"], "under the valence edge": ["TASK", "r²SCAN"]}, "in_HSE06": {"both_charges_can_be_the_lowest": false, "mass_weighted_distortion_angstrom_root_u": 4.8, "from the edges of GaAs, eV": {"over_valence": 0.03, "under_conduction": 1.21}, "from the edges of Al₀.₂₅Ga₀.₇₅As, eV": {"over_valence": 0.17, "under_conduction": 1.4}, "at the fixed atoms of charge +3": {"vertical_level_eV": 0.39, "relaxation_energy_eV": 0.35}, "eV in a cell of twice the area": 0.05}}, {"charges": "+3/+1", "eV": {"HSE06": -0.15, "HISS": 0.09, "TASK": -0.31, "r²SCAN": -0.35}, "against GaAs": {"under the valence edge": ["HSE06", "TASK", "r²SCAN"], "in the gap": ["HISS"]}, "in_HSE06": {"both_charges_can_be_the_lowest": true, "mass_weighted_distortion_angstrom_root_u": 13.0, "from the edges of GaAs, eV": {"over_valence": -0.15, "under_conduction": 1.4}, "from the edges of Al₀.₂₅Ga₀.₇₅As, eV": {"over_valence": -0.01, "under_conduction": 1.59}, "eV in a cell of twice the area": -0.12}}, {"charges": "+2/+1", "eV": {"HSE06": -0.33, "HISS": -0.04, "TASK": -0.52, "r²SCAN": -0.48}, "against GaAs": {"under the valence edge": ["HSE06", "HISS", "TASK", "r²SCAN"]}, "in_HSE06": {"both_charges_can_be_the_lowest": false, "mass_weighted_distortion_angstrom_root_u": 9.4, "from the edges of GaAs, eV": {"over_valence": -0.33, "under_conduction": 1.58}, "from the edges of Al₀.₂₅Ga₀.₇₅As, eV": {"over_valence": -0.2, "under_conduction": 1.77}, "at the fixed atoms of charge +2": {"vertical_level_eV": 0.35, "relaxation_energy_eV": 0.68}, "eV in a cell of twice the area": -0.3}}, {"charges": "+1/0", "eV": {"HSE06": 0.74, "HISS": 0.99, "TASK": 0.64, "r²SCAN": 0.48}, "against GaAs": {"in the gap": ["HSE06", "HISS", "TASK", "r²SCAN"]}, "in_HSE06": {"both_charges_can_be_the_lowest": false, "mass_weighted_distortion_angstrom_root_u": 5.6, "from the edges of GaAs, eV": {"over_valence": 0.74, "under_conduction": 0.5}, "from the edges of Al₀.₂₅Ga₀.₇₅As, eV": {"over_valence": 0.88, "under_conduction": 0.69}, "at the fixed atoms of charge +1": {"vertical_level_eV": 1.23, "relaxation_energy_eV": 0.48}, "at the fixed atoms of charge 0": {"vertical_level_eV": 0.36, "relaxation_energy_eV": 0.38}, "eV in a cell of twice the area": 0.78}}, {"charges": "+1/−1", "eV": {"HSE06": 0.69, "HISS": 0.98, "TASK": 0.64, "r²SCAN": 0.47}, "against GaAs": {"in the gap": ["HSE06", "HISS", "TASK", "r²SCAN"]}, "in_HSE06": {"both_charges_can_be_the_lowest": true, "mass_weighted_distortion_angstrom_root_u": 16.1, "note": "The two charges differ in their bonds, so the distortion and any relaxation energy include that rebonding, which may have a barrier.", "from the edges of GaAs, eV": {"over_valence": 0.69, "under_conduction": 0.56}, "from the edges of Al₀.₂₅Ga₀.₇₅As, eV": {"over_valence": 0.82, "under_conduction": 0.75}, "eV in a cell of twice the area": 0.64}}, {"charges": "0/−1", "eV": {"HSE06": 0.63, "HISS": 0.98, "TASK": 0.65, "r²SCAN": 0.47}, "against GaAs": {"in the gap": ["HSE06", "HISS", "TASK", "r²SCAN"]}, "in_HSE06": {"both_charges_can_be_the_lowest": false, "mass_weighted_distortion_angstrom_root_u": 14.6, "note": "The two charges differ in their bonds, so the distortion and any relaxation energy include that rebonding, which may have a barrier.", "from the edges of GaAs, eV": {"over_valence": 0.63, "under_conduction": 0.62}, "from the edges of Al₀.₂₅Ga₀.₇₅As, eV": {"over_valence": 0.77, "under_conduction": 0.8}, "at the fixed atoms of charge 0": {"vertical_level_eV": 1.21, "relaxation_energy_eV": 0.58}, "at the fixed atoms of charge −1": {"vertical_level_eV": 0.1, "relaxation_energy_eV": 0.53}, "eV in a cell of twice the area": 0.51}}, {"charges": "−1/−2", "eV": {"HSE06": 1.31, "HISS": 1.53, "TASK": 1.18, "r²SCAN": 0.9}, "against GaAs": {"over the conduction edge": ["HSE06", "r²SCAN"], "in the gap": ["HISS", "TASK"]}, "in_HSE06": {"both_charges_can_be_the_lowest": false, "note": "The two charges differ in their bonds, so the distortion and any relaxation energy include that rebonding, which may have a barrier.", "from the edges of GaAs, eV": {"over_valence": 1.31, "under_conduction": -0.06}, "from the edges of Al₀.₂₅Ga₀.₇₅As, eV": {"over_valence": 1.44, "under_conduction": 0.13}, "at the fixed atoms of charge −1": {"vertical_level_eV": 1.6, "relaxation_energy_eV": 0.3}, "at the fixed atoms of charge −2": {"vertical_level_eV": 0.73, "relaxation_energy_eV": 0.57}, "eV in a cell of twice the area": 1.32}}, {"charges": "−1/−3", "eV": {"HSE06": 1.05, "HISS": 1.15, "TASK": 0.9, "r²SCAN": 0.72}, "against GaAs": {"in the gap": ["HSE06", "HISS", "TASK", "r²SCAN"]}, "in_HSE06": {"both_charges_can_be_the_lowest": true, "mass_weighted_distortion_angstrom_root_u": 21.4, "note": "The two charges differ in their bonds, so the distortion and any relaxation energy include that rebonding, which may have a barrier.", "from the edges of GaAs, eV": {"over_valence": 1.05, "under_conduction": 0.2}, "from the edges of Al₀.₂₅Ga₀.₇₅As, eV": {"over_valence": 1.19, "under_conduction": 0.38}, "eV in a cell of twice the area": 1.17}}, {"charges": "−2/−3", "eV": {"HSE06": 0.79, "HISS": 0.77, "TASK": 0.62, "r²SCAN": 0.55}, "against GaAs": {"in the gap": ["HSE06", "HISS", "TASK", "r²SCAN"]}, "in_HSE06": {"both_charges_can_be_the_lowest": false, "mass_weighted_distortion_angstrom_root_u": 22.9, "note": "The two charges differ in their bonds, so the distortion and any relaxation energy include that rebonding, which may have a barrier.", "from the edges of GaAs, eV": {"over_valence": 0.79, "under_conduction": 0.45}, "from the edges of Al₀.₂₅Ga₀.₇₅As, eV": {"over_valence": 0.93, "under_conduction": 0.64}, "at the fixed atoms of charge −2": {"vertical_level_eV": 1.48, "relaxation_energy_eV": 0.68}, "at the fixed atoms of charge −3": {"vertical_level_eV": 0.59, "relaxation_energy_eV": 0.2}, "eV in a cell of twice the area": 1.01}}], "U = E(q+1) + E(q−1) − 2E(q), in eV, by q": {"+2": {"HSE06": -0.37, "HISS": -0.26, "TASK": -0.42, "r²SCAN": -0.26}, "+1": {"HSE06": 1.08, "HISS": 1.03, "TASK": 1.16, "r²SCAN": 0.96}, "0": {"HSE06": -0.11, "HISS": -0.01, "TASK": 0.01, "r²SCAN": -0.02}, "−1": {"HSE06": 0.68, "HISS": 0.55, "TASK": 0.53, "r²SCAN": 0.43}, "−2": {"HSE06": -0.51, "HISS": -0.76, "TASK": -0.55, "r²SCAN": -0.35}}, "charge_states": [{"charge": "+3", "formation_energy_eV": {"HSE06": 3.41, "HISS": 3.25, "r²SCAN": 4.08}, "in_HSE06": {"net_spin_moment_mu_B": 0, "atoms": [{"atom": "Al121", "bonds_angstrom": {"As119": 2.384, "As114": 2.384, "As136": 2.392}, "bond_angles_degrees": [118.6, 118.9, 118.9], "iao_charge": 0.45, "iao_charge_in_the_clean_stack": 0.31}, {"atom": "Ga125", "bonds_angstrom": {"As117": 2.387, "As113": 2.387, "As133": 2.4}, "bond_angles_degrees": [118.1, 118.8, 118.8], "iao_charge": 0.25, "iao_charge_in_the_clean_stack": 0.09}, {"atom": "Ga141", "bonds_angstrom": {"As146": 2.389, "As149": 2.393, "As134": 2.399}, "bond_angles_degrees": [118.6, 118.6, 118.6], "iao_charge": 0.25, "iao_charge_in_the_clean_stack": 0.09}, {"atom": "Ga137", "bonds_angstrom": {"As151": 2.389, "As145": 2.393, "As135": 2.399}, "bond_angles_degrees": [118.6, 118.6, 118.6], "iao_charge": 0.25, "iao_charge_in_the_clean_stack": 0.09}], "distances_across_the_defect_angstrom": {"Ga141–Ga137": 4.87, "Al121–Ga125": 4.9, "Ga125–Ga137": 4.91, "Ga125–Ga141": 4.91, "Al121–Ga137": 4.92, "Al121–Ga141": 4.92}, "largest_move_of_a_host_atom_angstrom": {"within 5 Å": 0.56, "beyond": 0.08}, "localised_orbitals": [{"eV": 0.4, "spin": "both", "filling": 0.0, "share_on_the_near_atoms": 0.69, "largest_shares": {"Ga137": 0.15, "Ga141": 0.15, "Ga125": 0.11, "Al121": 0.1}}, {"eV": 1.2, "spin": "both", "filling": 0.0, "share_on_the_near_atoms": 0.55, "largest_shares": {"Ga125": 0.22, "Al121": 0.12, "Al124": 0.04, "As133": 0.04}}, {"eV": 1.34, "spin": "both", "filling": 0.0, "share_on_the_near_atoms": 0.43, "largest_shares": {"Al121": 0.13, "Ga137": 0.06, "Ga141": 0.06, "Ga125": 0.04}}], "included_correction_for_periodic_images_eV": 0.37, "near_atoms_angstrom": {"Ga141": [1.72, -1.72, 1.75], "Ga137": [-1.72, 1.72, 1.75], "Ga125": [1.73, 1.73, -1.74], "Al121": [-1.73, -1.73, -1.75], "As136": [-2.85, -2.85, 0.04], "As134": [2.86, -2.85, -0.03], "As135": [-2.85, 2.86, -0.03], "As114": [0.05, -2.85, -2.88], "As119": [-2.85, 0.05, -2.88], "As133": [2.87, 2.87, 0.04], "As117": [2.86, -0.04, -2.89], "As113": [-0.04, 2.86, -2.89], "As149": [2.86, 0.05, 2.89], "As145": [0.05, 2.86, 2.89], "As151": [-2.86, -0.04, 2.88], "As146": [-0.04, -2.86, 2.89], "Ga142": [1.42, 4.29, 1.43]}}, "change of HSE06's formation energy in a cell of twice the area, eV": 0.0}, {"charge": "+2", "formation_energy_eV": {"HSE06": 3.45, "HISS": 3.46, "r²SCAN": 3.85}, "in_HSE06": {"net_spin_moment_mu_B": 1, "atoms": [{"atom": "Al121", "bonds_angstrom": {"As114": 2.422, "As119": 2.422, "As136": 2.423}, "bond_angles_degrees": [112.1, 112.8, 112.8], "iao_charge": 0.31, "iao_charge_in_the_clean_stack": 0.31}, {"atom": "Ga125", "bonds_angstrom": {"As117": 2.396, "As113": 2.396, "As133": 2.407}, "bond_angles_degrees": [116.8, 117.1, 117.1], "iao_charge": 0.2, "iao_charge_in_the_clean_stack": 0.09}, {"atom": "Ga141", "bonds_angstrom": {"As146": 2.408, "As134": 2.415, "As149": 2.417}, "bond_angles_degrees": [114.5, 114.9, 115.8], "iao_charge": 0.14, "iao_charge_in_the_clean_stack": 0.09}, {"atom": "Ga137", "bonds_angstrom": {"As151": 2.408, "As135": 2.415, "As145": 2.417}, "bond_angles_degrees": [114.5, 114.9, 115.8], "iao_charge": 0.14, "iao_charge_in_the_clean_stack": 0.09}], "distances_across_the_defect_angstrom": {"Al121–Ga141": 4.31, "Al121–Ga137": 4.32, "Al121–Ga125": 4.44, "Ga141–Ga137": 4.44, "Ga125–Ga141": 4.58, "Ga125–Ga137": 4.58}, "largest_move_of_a_host_atom_angstrom": {"within 5 Å": 0.41, "beyond": 0.05}, "hirshfeld_spins": {"Al121": 0.23, "Ga141": 0.15, "Ga137": 0.15, "Ga125": 0.08}, "hyperfine_couplings_MHz": [{"atom": "Ga141", "isotope": "Ga-69", "isotropic": 80.3, "principal_values": [53.0, 53.3, 134.6]}, {"atom": "Ga137", "isotope": "Ga-69", "isotropic": 80.0, "principal_values": [52.8, 53.1, 134.2]}, {"atom": "Al121", "isotope": "Al-27", "isotropic": 77.7, "principal_values": [61.0, 61.2, 110.9]}, {"atom": "Ga125", "isotope": "Ga-69", "isotropic": 21.5, "principal_values": [10.6, 10.7, 43.0]}], "localised_orbitals": [{"eV": -0.45, "spin": "up", "filling": 1.0, "share_on_the_near_atoms": 0.55, "largest_shares": {"Al121": 0.14, "Ga137": 0.1, "Ga141": 0.1, "Ga125": 0.06}}, {"eV": 0.35, "spin": "down", "filling": 0.0, "share_on_the_near_atoms": 0.74, "largest_shares": {"Ga137": 0.15, "Ga141": 0.15, "Al121": 0.14, "Ga125": 0.09}}, {"eV": 1.1, "spin": "up", "filling": 0.0, "share_on_the_near_atoms": 0.63, "largest_shares": {"Al121": 0.25, "Ga125": 0.1, "Ga137": 0.05, "Ga141": 0.05}}, {"eV": 1.22, "spin": "up", "filling": 0.0, "share_on_the_near_atoms": 0.63, "largest_shares": {"Ga125": 0.25, "Ga137": 0.07, "Ga141": 0.07, "Al121": 0.05}}], "included_correction_for_periodic_images_eV": 0.18, "near_atoms_angstrom": {"Al121": [-1.48, -1.48, -1.48], "Ga141": [1.55, -1.58, 1.58], "Ga137": [-1.59, 1.55, 1.58], "Ga125": [1.65, 1.65, -1.66], "As114": [0.03, -2.82, -2.83], "As119": [-2.82, 0.03, -2.83], "As136": [-2.83, -2.83, 0.03], "As149": [2.83, 0.03, 2.85], "As145": [0.03, 2.83, 2.85], "As134": [2.85, -2.84, -0.03], "As135": [-2.84, 2.85, -0.03], "As151": [-2.85, -0.04, 2.86], "As146": [-0.04, -2.85, 2.87], "As117": [2.85, -0.03, -2.87], "As113": [-0.03, 2.86, -2.87], "As133": [2.86, 2.86, 0.03], "Ga142": [1.41, 4.28, 1.42]}}, "change of HSE06's formation energy in a cell of twice the area, eV": 0.02}, {"charge": "+1", "formation_energy_eV": {"HSE06": 3.11, "HISS": 3.42, "r²SCAN": 3.37}, "in_HSE06": {"net_spin_moment_mu_B": 0, "atoms": [{"atom": "Al121", "bonds_angstrom": {"As136": 2.471, "As119": 2.477, "As114": 2.557}, "bond_angles_degrees": [99.7, 99.9, 106.5], "iao_charge": 0.21, "iao_charge_in_the_clean_stack": 0.31}, {"atom": "Ga125", "bonds_angstrom": {"As113": 2.396, "As117": 2.396, "As133": 2.399}, "bond_angles_degrees": [116.7, 117.4, 118.1], "iao_charge": 0.23, "iao_charge_in_the_clean_stack": 0.09}, {"atom": "Ga141", "bonds_angstrom": {"As146": 2.399, "As149": 2.403, "As134": 2.406}, "bond_angles_degrees": [115.4, 117.0, 117.4], "iao_charge": 0.2, "iao_charge_in_the_clean_stack": 0.09}, {"atom": "Ga137", "bonds_angstrom": {"As151": 2.51, "As135": 2.523, "As145": 2.614}, "bond_angles_degrees": [95.5, 95.6, 103.3], "iao_charge": -0.05, "iao_charge_in_the_clean_stack": 0.09}], "distances_across_the_defect_angstrom": {"Al121–Ga137": 3.0, "Ga141–Ga137": 4.01, "Ga125–Ga137": 4.08, "Al121–Ga141": 4.1, "Al121–Ga125": 4.17, "Ga125–Ga141": 4.71}, "largest_move_of_a_host_atom_angstrom": {"within 5 Å": 0.58, "beyond": 0.16}, "localised_orbitals": [{"eV": 1.22, "spin": "both", "filling": 0.0, "share_on_the_near_atoms": 0.62, "largest_shares": {"Ga125": 0.25, "Ga141": 0.07, "Al121": 0.06, "Ga137": 0.05}}, {"eV": 1.48, "spin": "both", "filling": 0.0, "share_on_the_near_atoms": 0.58, "largest_shares": {"Al121": 0.18, "Ga137": 0.12, "As145": 0.04, "As114": 0.04}}, {"eV": 1.5, "spin": "both", "filling": 0.0, "share_on_the_near_atoms": 0.64, "largest_shares": {"Ga141": 0.25, "Ga125": 0.06, "Ga137": 0.06, "Al121": 0.05}}], "included_correction_for_periodic_images_eV": 0.06, "near_atoms_angstrom": {"Ga137": [-1.32, 1.01, 1.03], "Al121": [-1.37, -1.11, -1.11], "Ga141": [1.62, -1.65, 1.65], "Ga125": [1.67, 1.7, -1.67], "As145": [-0.07, 2.63, 2.65], "As114": [-0.05, -2.65, -2.66], "As135": [-2.79, 2.78, 0.0], "As151": [-2.79, -0.02, 2.78], "As136": [-2.8, -2.78, 0.02], "As119": [-2.81, 0.04, -2.77], "As134": [2.86, -2.85, -0.02], "As117": [2.86, -0.01, -2.85], "As149": [2.85, 0.02, 2.85], "As113": [-0.04, 2.88, -2.86], "As133": [2.88, 2.88, 0.04], "As146": [-0.04, -2.88, 2.87], "Ga142": [1.36, 4.21, 1.45]}}, "change of HSE06's formation energy in a cell of twice the area, eV": 0.06, "higher_forms_without_the_electronic_search": {"r²SCAN": [{"eV_higher": 0.1, "net_spin_moment_mu_B": 0}]}}, {"charge": "0", "formation_energy_eV": {"HSE06": 3.86, "HISS": 4.41, "r²SCAN": 3.85}, "in_HSE06": {"net_spin_moment_mu_B": 1, "atoms": [{"atom": "Al121", "bonds_angstrom": {"As119": 2.483, "As136": 2.494, "As114": 2.581}, "bond_angles_degrees": [97.6, 98.7, 105.3], "iao_charge": 0.22, "iao_charge_in_the_clean_stack": 0.31}, {"atom": "Ga125", "bonds_angstrom": {"As117": 2.483, "As113": 2.486, "As133": 2.489}, "bond_angles_degrees": [104.5, 105.4, 106.4], "iao_charge": -0.03, "iao_charge_in_the_clean_stack": 0.09}, {"atom": "Ga141", "bonds_angstrom": {"As134": 2.401, "As149": 2.402, "As146": 2.409}, "bond_angles_degrees": [116.1, 116.8, 117.3], "iao_charge": 0.21, "iao_charge_in_the_clean_stack": 0.09}, {"atom": "Ga137", "bonds_angstrom": {"As135": 2.522, "As151": 2.526, "As145": 2.648}, "bond_angles_degrees": [94.2, 94.3, 103.6], "iao_charge": -0.03, "iao_charge_in_the_clean_stack": 0.09}], "distances_across_the_defect_angstrom": {"Al121–Ga137": 2.88, "Ga125–Ga137": 3.54, "Al121–Ga125": 3.58, "Ga141–Ga137": 4.03, "Al121–Ga141": 4.08, "Ga125–Ga141": 4.22}, "largest_move_of_a_host_atom_angstrom": {"within 5 Å": 0.63, "beyond": 0.19}, "hirshfeld_spins": {"Ga125": 0.34, "As117": 0.07, "Ga137": 0.07, "Al121": 0.06}, "hyperfine_couplings_MHz": [{"atom": "Ga125", "isotope": "Ga-69", "isotropic": 2060.9, "principal_values": [1993.4, 1995.2, 2194.1]}, {"atom": "Ga137", "isotope": "Ga-69", "isotropic": 299.7, "principal_values": [283.3, 291.0, 324.8]}, {"atom": "As117", "isotope": "As-75", "isotropic": 113.5, "principal_values": [92.4, 95.7, 152.3]}, {"atom": "As113", "isotope": "As-75", "isotropic": 115.7, "principal_values": [98.4, 101.4, 147.3]}], "localised_orbitals": [{"eV": 0.38, "spin": "up", "filling": 1.0, "share_on_the_near_atoms": 0.68, "largest_shares": {"Ga125": 0.27, "Ga137": 0.07, "As117": 0.06, "Al121": 0.06}}, {"eV": 1.23, "spin": "down", "filling": 0.0, "share_on_the_near_atoms": 0.65, "largest_shares": {"Ga125": 0.26, "Ga137": 0.07, "Al121": 0.06, "As117": 0.05}}, {"eV": 1.57, "spin": "up", "filling": 0.0, "share_on_the_near_atoms": 0.61, "largest_shares": {"Ga141": 0.28, "Al121": 0.07, "As149": 0.04, "Ga137": 0.04}}, {"eV": 1.61, "spin": "down", "filling": 0.0, "share_on_the_near_atoms": 0.6, "largest_shares": {"Ga141": 0.27, "Al121": 0.06, "As146": 0.04, "As149": 0.04}}], "included_correction_for_periodic_images_eV": 0.0, "near_atoms_angstrom": {"Ga137": [-1.35, 0.98, 0.98], "Al121": [-1.35, -1.04, -1.08], "Ga125": [1.31, 1.33, -1.33], "Ga141": [1.64, -1.64, 1.63], "As145": [-0.08, 2.62, 2.62], "As114": [-0.04, -2.62, -2.64], "As136": [-2.79, -2.77, 0.0], "As119": [-2.79, 0.05, -2.77], "As135": [-2.79, 2.79, -0.02], "As151": [-2.8, -0.01, 2.79], "As117": [2.83, 0.04, -2.81], "As133": [2.82, 2.82, -0.03], "As113": [0.02, 2.85, -2.82], "As149": [2.87, 0.03, 2.84], "As146": [-0.03, -2.87, 2.85], "As134": [2.87, -2.85, -0.04], "Ga142": [1.39, 4.18, 1.41]}}, "change of HSE06's formation energy in a cell of twice the area, eV": 0.09, "higher_forms_without_the_electronic_search": {"r²SCAN": [{"eV_higher": 0.15, "net_spin_moment_mu_B": 1}]}}, {"charge": "−1", "formation_energy_eV": {"HSE06": 4.49, "HISS": 5.38, "r²SCAN": 4.32}, "in_HSE06": {"net_spin_moment_mu_B": 0, "atoms": [{"atom": "Al121", "bonds_angstrom": {"As136": 2.455, "As114": 2.47, "As119": 2.623, "Ga141": 2.795}, "bond_angles_degrees": [97.8, 98.0, 100.5, 101.1, 108.2, 147.8], "iao_charge": 0.23, "iao_charge_in_the_clean_stack": 0.31}, {"atom": "Ga125", "bonds_angstrom": {"As133": 2.479, "As113": 2.492, "As117": 2.685, "Ga137": 2.792}, "bond_angles_degrees": [95.1, 95.8, 102.8, 103.9, 107.6, 147.7], "iao_charge": 0.0, "iao_charge_in_the_clean_stack": 0.09}, {"atom": "Ga141", "bonds_angstrom": {"As146": 2.489, "As134": 2.504, "As149": 2.747, "Al121": 2.795}, "bond_angles_degrees": [91.6, 93.0, 105.9, 106.0, 106.2, 148.9], "iao_charge": -0.01, "iao_charge_in_the_clean_stack": 0.09}, {"atom": "Ga137", "bonds_angstrom": {"As145": 2.478, "As135": 2.489, "As151": 2.699, "Ga125": 2.792}, "bond_angles_degrees": [95.0, 95.3, 102.9, 103.5, 107.8, 148.5], "iao_charge": 0.03, "iao_charge_in_the_clean_stack": 0.09}], "distances_across_the_defect_angstrom": {"Ga125–Ga137": 2.79, "Al121–Ga141": 2.79, "Ga141–Ga137": 3.57, "Ga125–Ga141": 3.6, "Al121–Ga137": 3.62, "Al121–Ga125": 3.66}, "new_bonds_angstrom": {"Al121–Ga141": 2.79, "Ga125–Ga137": 2.79}, "largest_move_of_a_host_atom_angstrom": {"within 5 Å": 0.71, "beyond": 0.19}, "localised_orbitals": [{"eV": 0.14, "spin": "both", "filling": 1.0, "share_on_the_near_atoms": 0.59, "largest_shares": {"Ga125": 0.08, "Ga141": 0.08, "Al121": 0.07, "Ga137": 0.06}}, {"eV": 1.63, "spin": "both", "filling": 0.0, "share_on_the_near_atoms": 0.54, "largest_shares": {"Ga137": 0.15, "Ga125": 0.12, "As117": 0.05, "As151": 0.04}}, {"eV": 1.88, "spin": "both", "filling": 0.0, "share_on_the_near_atoms": 0.38, "largest_shares": {"Al121": 0.11, "Ga141": 0.08, "As119": 0.03, "Ga111": 0.03}}], "included_correction_for_periodic_images_eV": 0.01, "near_atoms_angstrom": {"Ga141": [0.91, -1.51, 0.94], "Ga137": [-0.97, 1.52, 0.99], "Ga125": [1.01, 1.53, -0.98], "Al121": [-1.07, -1.49, -1.04], "As149": [2.6, -0.12, 2.59], "As151": [-2.6, 0.1, 2.6], "As117": [2.62, 0.1, -2.59], "As119": [-2.62, -0.07, -2.6], "As114": [0.03, -2.85, -2.78], "As134": [2.81, -2.84, -0.01], "As145": [0.04, 2.86, 2.8], "As136": [-2.81, -2.85, 0.02], "As135": [-2.8, 2.87, -0.03], "As113": [-0.02, 2.89, -2.8], "As146": [-0.01, -2.87, 2.81], "As133": [2.84, 2.87, 0.02], "Ga142": [1.48, 4.31, 1.44]}}, "change of HSE06's formation energy in a cell of twice the area, eV": -0.03, "higher_forms_without_the_electronic_search": {"HSE06": [{"eV_higher": 0.15, "net_spin_moment_mu_B": 0, "new_bonds_angstrom": {"Al121–Ga125": 2.76, "Al121–Ga137": 2.75}}], "r²SCAN": [{"eV_higher": 0.1, "net_spin_moment_mu_B": 0, "new_bonds_angstrom": {"Al121–Ga125": 2.77, "Al121–Ga137": 2.75}}, {"eV_higher": 0.16, "net_spin_moment_mu_B": 0, "new_bonds_angstrom": {"Al121–Ga137": 2.66, "Ga125–Ga137": 2.65}, "broken_bonds_angstrom": {"Ga137–As145": 2.95, "Ga137–As151": 2.9}}]}}, {"charge": "−2", "formation_energy_eV": {"HSE06": 5.8, "HISS": 6.91, "r²SCAN": 5.22}, "in_HSE06": {"net_spin_moment_mu_B": 1, "atoms": [{"atom": "Al121", "bonds_angstrom": {"Ga125": 2.676, "As114": 2.701, "As119": 2.711, "Ga141": 2.785, "Ga137": 2.833}, "iao_charge": 0.1, "iao_charge_in_the_clean_stack": 0.31}, {"atom": "Ga125", "bonds_angstrom": {"As113": 2.511, "As117": 2.516, "As133": 2.605, "Al121": 2.676}, "bond_angles_degrees": [96.4, 96.7, 106.4, 108.2, 109.1, 136.8], "iao_charge": -0.08, "iao_charge_in_the_clean_stack": 0.09}, {"atom": "Ga141", "bonds_angstrom": {"As146": 2.487, "As134": 2.521, "As149": 2.576, "Al121": 2.785}, "bond_angles_degrees": [97.1, 100.8, 104.5, 108.0, 110.2, 133.8], "iao_charge": -0.01, "iao_charge_in_the_clean_stack": 0.09}, {"atom": "Ga137", "bonds_angstrom": {"As151": 2.487, "As135": 2.514, "As145": 2.562, "Al121": 2.833}, "bond_angles_degrees": [98.3, 101.5, 104.3, 108.3, 108.8, 133.6], "iao_charge": 0.0, "iao_charge_in_the_clean_stack": 0.09}, {"atom": "As136", "bonds_angstrom": {"Ga143": 2.442, "Ga138": 2.442, "Ga128": 2.483}, "bond_angles_degrees": [101.6, 101.7, 105.9], "iao_charge": -0.17, "iao_charge_in_the_clean_stack": -0.14}], "distances_across_the_defect_angstrom": {"Al121–Ga125": 2.68, "Al121–Ga141": 2.79, "Al121–Ga137": 2.83, "Ga141–Ga137": 3.57, "Ga125–Ga137": 3.65, "Ga125–Ga141": 3.65}, "new_bonds_angstrom": {"Al121–Ga125": 2.68, "Al121–Ga137": 2.83, "Al121–Ga141": 2.79}, "broken_bonds_angstrom": {"Al121–As136": 2.83}, "largest_move_of_a_host_atom_angstrom": {"within 5 Å": 1.13, "beyond": 0.24}, "hirshfeld_spins": {"Ga137": 0.18, "Ga141": 0.15, "Al121": 0.11, "As135": 0.09}, "hyperfine_couplings_MHz": [{"atom": "Ga137", "isotope": "Ga-69", "isotropic": 1121.4, "principal_values": [1075.2, 1082.9, 1206.2]}, {"atom": "Ga141", "isotope": "Ga-69", "isotropic": 963.0, "principal_values": [924.7, 932.2, 1032.3]}, {"atom": "As135", "isotope": "As-75", "isotropic": 89.8, "principal_values": [55.6, 57.7, 156.0]}, {"atom": "As134", "isotope": "As-75", "isotropic": 87.4, "principal_values": [54.4, 56.2, 151.6]}], "localised_orbitals": [{"eV": 0.53, "spin": "up", "filling": 1.0, "share_on_the_near_atoms": 0.66, "largest_shares": {"Ga125": 0.18, "Al121": 0.09, "As113": 0.06, "As117": 0.06}}, {"eV": 0.63, "spin": "down", "filling": 1.0, "share_on_the_near_atoms": 0.67, "largest_shares": {"Ga125": 0.17, "Al121": 0.09, "Ga141": 0.07, "As113": 0.06}}, {"eV": 0.76, "spin": "up", "filling": 1.0, "share_on_the_near_atoms": 0.69, "largest_shares": {"Ga137": 0.14, "Ga141": 0.13, "Al121": 0.09, "As135": 0.07}}, {"eV": 1.47, "spin": "down", "filling": 0.0, "share_on_the_near_atoms": 0.71, "largest_shares": {"Ga137": 0.17, "Ga141": 0.14, "Al121": 0.1, "As135": 0.07}}], "included_correction_for_periodic_images_eV": 0.08, "near_atoms_angstrom": {"Al121": [-0.72, -0.74, -0.83], "Ga125": [1.11, 1.12, -1.43], "Ga141": [1.08, -1.43, 1.18], "Ga137": [-1.43, 1.11, 1.19], "As119": [-2.61, 0.03, -2.62], "As114": [0.03, -2.61, -2.62], "As136": [-2.65, -2.65, -0.06], "As149": [2.68, -0.09, 2.68], "As145": [-0.08, 2.69, 2.69], "As133": [2.71, 2.71, -0.11], "As134": [2.84, -2.81, 0.0], "As135": [-2.81, 2.84, 0.0], "As151": [-2.88, -0.04, 2.85], "As117": [2.89, 0.05, -2.84], "As146": [-0.03, -2.89, 2.86], "As113": [0.05, 2.9, -2.85], "Ga142": [1.38, 4.17, 1.35], "Ga143": [-4.23, -1.47, 1.39], "Ga138": [-1.47, -4.23, 1.39], "Ga128": [-4.16, -4.15, -1.33]}}, "change of HSE06's formation energy in a cell of twice the area, eV": -0.02, "higher_forms_without_the_electronic_search": {"r²SCAN": [{"eV_higher": 0.06, "net_spin_moment_mu_B": 1, "new_bonds_angstrom": {"Al121–Ga125": 2.67, "Al121–Ga137": 2.8, "Al121–Ga141": 2.79}, "broken_bonds_angstrom": {"Al121–As136": 2.84}}, {"eV_higher": 0.23, "net_spin_moment_mu_B": 1, "new_bonds_angstrom": {"Al121–Ga125": 2.45, "Ga125–Ga137": 2.48, "Ga125–Ga141": 2.48}, "broken_bonds_angstrom": {"As113–Ga125": 3.73, "As117–Ga125": 3.74, "Ga125–As133": 3.82}}]}}, {"charge": "−3", "formation_energy_eV": {"HSE06": 6.59, "HISS": 7.68, "r²SCAN": 5.77}, "in_HSE06": {"net_spin_moment_mu_B": 0, "atoms": [{"atom": "Al121", "bonds_angstrom": {"As136": 2.437, "Ga137": 2.442, "As119": 2.454, "As114": 2.499}, "bond_angles_degrees": [104.0, 107.4, 108.7, 110.8, 112.7, 112.8], "iao_charge": 0.18, "iao_charge_in_the_clean_stack": 0.31}, {"atom": "Ga125", "bonds_angstrom": {"Ga137": 2.414, "As133": 2.453, "As113": 2.481, "As117": 2.525}, "bond_angles_degrees": [105.1, 105.9, 106.1, 110.6, 113.2, 115.1], "iao_charge": -0.02, "iao_charge_in_the_clean_stack": 0.09}, {"atom": "Ga141", "bonds_angstrom": {"Ga137": 2.414, "As149": 2.458, "As146": 2.465, "As134": 2.529}, "bond_angles_degrees": [104.5, 105.6, 106.2, 111.8, 112.5, 115.2], "iao_charge": -0.02, "iao_charge_in_the_clean_stack": 0.09}, {"atom": "Ga137", "bonds_angstrom": {"Ga125": 2.414, "Ga141": 2.414, "Al121": 2.442}, "bond_angles_degrees": [111.8, 113.5, 115.5], "iao_charge": -0.1, "iao_charge_in_the_clean_stack": 0.09}, {"atom": "As135", "bonds_angstrom": {"Ga127": 2.422, "Al122": 2.422, "Ga144": 2.445}, "bond_angles_degrees": [101.2, 101.8, 104.9], "iao_charge": -0.24, "iao_charge_in_the_clean_stack": -0.14}, {"atom": "As145", "bonds_angstrom": {"Ga157": 2.428, "Al154": 2.437, "Ga142": 2.441}, "bond_angles_degrees": [100.2, 102.1, 102.6], "iao_charge": -0.24, "iao_charge_in_the_clean_stack": -0.14}, {"atom": "As151", "bonds_angstrom": {"Al153": 2.427, "Ga159": 2.436, "Ga143": 2.437}, "bond_angles_degrees": [100.6, 102.6, 103.1], "iao_charge": -0.24, "iao_charge_in_the_clean_stack": -0.14}], "distances_across_the_defect_angstrom": {"Ga125–Ga137": 2.41, "Ga141–Ga137": 2.41, "Al121–Ga137": 2.44, "Ga125–Ga141": 4.0, "Al121–Ga125": 4.06, "Al121–Ga141": 4.11}, "new_bonds_angstrom": {"Al121–Ga137": 2.44, "Ga125–Ga137": 2.41, "Ga137–Ga141": 2.41}, "broken_bonds_angstrom": {"As135–Ga137": 3.8, "Ga137–As145": 3.76, "Ga137–As151": 3.74}, "largest_move_of_a_host_atom_angstrom": {"within 5 Å": 2.49, "beyond": 0.21}, "localised_orbitals": [{"eV": 0.46, "spin": "both", "filling": 1.0, "share_on_the_near_atoms": 0.62, "largest_shares": {"Ga137": 0.14, "Ga125": 0.11, "As151": 0.09, "Al121": 0.08}}, {"eV": 0.66, "spin": "both", "filling": 1.0, "share_on_the_near_atoms": 0.62, "largest_shares": {"Ga137": 0.13, "As135": 0.11, "Ga141": 0.1, "Al121": 0.05}}], "included_correction_for_periodic_images_eV": 0.19, "near_atoms_angstrom": {"Ga137": [0.0, -0.04, 0.0], "Ga125": [1.33, 1.51, -1.28], "Ga141": [1.35, -1.31, 1.54], "Al121": [-1.55, -1.35, -1.36], "As145": [-0.12, 2.62, 2.66], "As151": [-2.61, 0.12, 2.67], "As135": [-2.66, 2.68, 0.1], "As117": [2.78, 0.07, -2.76], "As114": [-0.06, -2.78, -2.77], "As134": [2.8, -2.77, 0.07], "As136": [-2.88, -2.84, 0.03], "As113": [-0.02, 2.92, -2.82], "As133": [2.86, 2.9, 0.03], "As119": [-2.92, 0.05, -2.84], "As146": [0.01, -2.87, 2.91], "As149": [2.89, 0.02, 2.92], "Ga143": [-4.18, -1.35, 1.52], "Al153": [-1.47, -1.39, 4.19], "Ga142": [1.36, 4.19, 1.52], "Ga157": [1.39, 1.49, 4.19], "Ga127": [-4.23, 1.53, -1.34], "Al122": [-1.51, 4.24, -1.36], "Ga159": [-4.13, 1.32, 4.15], "Al154": [-1.31, 4.14, 4.14], "Ga144": [-4.15, 4.16, 1.34]}}, "change of HSE06's formation energy in a cell of twice the area, eV": 0.2, "higher_forms_without_the_electronic_search": {"r²SCAN": [{"eV_higher": 0.32, "net_spin_moment_mu_B": 0, "new_bonds_angstrom": {"Al121–Ga125": 2.43, "Ga125–Ga137": 2.39, "Ga125–Ga141": 2.39}, "broken_bonds_angstrom": {"As113–Ga125": 3.85, "As117–Ga125": 3.85, "Ga125–As133": 3.88}}, {"eV_higher": 0.46, "net_spin_moment_mu_B": 0, "new_bonds_angstrom": {"Al121–Ga125": 2.65, "Al121–Ga137": 2.58, "Al121–Ga141": 2.58}, "broken_bonds_angstrom": {"As114–Al121": 2.88, "As119–Al121": 2.88, "Al121–As136": 2.87}}]}}], "charges_tried_and_not_held": {"r²SCAN": {"−4": "an electron lay in the stack's own empty states, wholly or in part"}}, "agreement_of_the_functionals": {"formation_energies_of_one_sign": "7 of 7"}, "run_times": ["r²SCAN relaxation in our DFT code, 14 runs (191 to 192 atoms): 116 to 651 s each on 16 vCPUs (AMD EPYC, AMD EPYC 9755, Intel Xeon, Intel Xeon 6975P-C).", "search of the defect's forms with the learned potential PET-MAD, 2 runs (191 atoms): 150 to 166 s each on 16 vCPUs (AMD EPYC, Intel Xeon).", "r²SCAN single point with a search for lower states in our DFT code (192 atoms): 127 s on 32 vCPUs (AMD EPYC).", "r²SCAN rough single points on the proposed forms in our DFT code, 8 runs (191 atoms): 169 to 340 s each on 16 vCPUs (AMD EPYC 9755, Intel Xeon, Intel Xeon 6975P-C).", "r²SCAN relaxation in our DFT code, 14 runs (191 atoms): 212 to 1,632 s each on 32 vCPUs (AMD EPYC, AMD EPYC 9755, Intel Xeon).", "r²SCAN relaxation in our DFT code, 52 runs (191 atoms): 12 to 45 s each on one H100.", "relaxations with a learned potential, and not DFT, 14 runs (191 atoms): 3 to 15 s each on one shared H100.", "r²SCAN single point with a search for lower states in our DFT code, 12 runs (191 atoms): 15 to 22 s each on one H100.", "HSE06 relaxation in our DFT code (192 atoms): 215 s on 32 vCPUs (AMD EPYC).", "HSE06 single point with a search for lower states in our DFT code, 21 runs (191 to 192 atoms): 52 to 247 s each on one H100.", "HSE06 relaxation in our DFT code, 29 runs (191 to 383 atoms): 18 to 162 s each on one H100.", "HISS single point with a search for lower states in our DFT code, 8 runs (191 to 192 atoms): 63 to 76 s each on one H100.", "TASK single point with a search for lower states in our DFT code, 7 runs (191 atoms): 15 to 22 s each on one H100.", "TASK single point with a search for lower states in our DFT code (192 atoms): 129 s on 32 vCPUs (AMD EPYC).", "HSE06 relaxation in our DFT code (384 atoms): 46 s on one H200."]}